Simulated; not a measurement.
{"formula": "Zn(OH)2", "space_group": "P2_12_12_1", "property": "spin–orbit splittings at the band edges", "method": {"name": "r²SCAN with spin–orbit coupling", "program": "dft", "known_error": "In our tests on 11 semiconductors with no atom heavier than tellurium, r²SCAN's split-off energies were typically 5% under the measured ones (in Carrier and Wei, arXiv:cond-mat/0403409), while its gaps are usually too narrow, and its spin splittings have had only one test against measurement (Sakano et al., arXiv:1205.3005)."}, "notes": ["The bands, and so the gap, were made self-consistent with spin–orbit coupling, with no atom moved.", "The remaining notes are on the crystal's structure and ground state.", "The gap in r²SCAN is typically 20 to 30% too narrow, by our tests."], "caution": "The crystal's structure or ground state is in some doubt; see the notes after the results.", "values": {"r²SCAN_gap_without_the_coupling_eV": 3.43, "r²SCAN_gap_with_the_coupling_eV": 3.43, "valence_top_at": "Γ", "conduction_bottom_at": "Γ", "valence_spin_splitting_meV": 0, "valence_spin_splitting_coefficient_α_eV_Å": "under 0.05", "conduction_spin_splitting_meV": 0, "conduction_spin_splitting_coefficient_α_eV_Å": "under 0.05"}, "structure": {"cell": {"a": 4.834, "b": 5.075, "c": 8.533}, "sites": [["Zn", "4a", 0.0717, 0.1471, 0.1238], ["O", "4a", 0.1155, 0.6176, 0.5789], ["O", "4a", 0.1759, 0.8175, 0.2238], ["H", "4a", 0.0325, 0.1391, 0.8427], ["H", "4a", 0.2487, 0.68, 0.1537]], "relaxed_in": "r²SCAN", "starting_structure": "a measured one, of the deuterated compound, from the Crystallography Open Database"}, "ground_state": {"method": "r²SCAN", "program": "dft", "energy_above_hull_meV_per_atom": 0, "magnetic_order": "none"}, "notes_on_the_results": {"notes": ["Without the coupling, neither edge is a threefold level that lies clear of the other bands, so no split-off energy is given.", "Spins at the valence edge: the band's two branches lie within 1 meV of each other. Near Γ they have no splitting that is linear in k, or one with a coefficient under 0.05 eV Å. The fit gives about 0.013, which is too small to be resolved here.", "Spins at the conduction edge: the band's two branches lie within 1 meV of each other. Near Γ they have no splitting that is linear in k, or one with a coefficient under 0.05 eV Å.", "The remaining notes are on the crystal's structure and ground state.", "Only estimates put some other structures of this formula higher, so one may still be lower. They rest partly on a stored DFT result in the DFT code's r²SCAN+rVV10, shifted by a fit to the scale of the DFT code's r²SCAN, and partly on structures that a learned potential relaxed, and DFT didn't."]}, "run_times": {"this_property": ["r²SCAN+SOC single point with band energies (20 atoms, 48 k-points, with a search for the band edges over many further k-points): 23 s on 16 vCPUs (AMD EPYC)."]}}